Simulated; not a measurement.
{"fragment": "Ta(NH)Br", "formula": "TaHNBr", "face": "ε-TaN(10-11)", "about": "Part of a network of reactions for the thermal atomic layer deposition of TaN on itself. The slab was cut from the crystal at rev-vdW-DF2's lattice (a = 5.210, c = 2.913 Å), and is 9.2 Å thick, with its lowest 58% of atoms held and N outermost. In rev-vdW-DF2 it had the lowest surface energy of 12 endings with the film's own formula, of 4 low-index faces that aren't polar, each in its smallest cell. In rev-vdW-DF2's tests of this slab with Cl, CO and an adatom, a finer k-mesh than the energies' moved an energy of adsorption by up to 0.02 eV (0.7%), a wider cell (where the site was the same) by 0.006 eV (0.3%), and more held layers by 0.03 eV (1.1%), where the percentages are of those energies' mean size. Vibrations are taken on a rigid slab, so by the reduced mass the stretch of a bond to one of its N, other than H's, can be a quarter or more too low. The film is taken to be this form of the crystal, though it may grow in another, or be amorphous.", "method": "Plane-wave PAW DFT. rev-vdW-DF2 made the structures and vibrations, from starts that learned potentials proposed, and r²SCAN+rVV10, optB88-vdW and RPBE are single points on those structures. optB88-vdW is close kin to rev-vdW-DF2, so their agreement shows little, and RPBE has no dispersion, so it binds large fragments too weakly. A star marks what is adsorbed. Each fragment is alone in its cell on a clean face, where a film that grows is crowded and rough. Energies are electronic, with no zero-point energy unless they say so. The slab is Ta48N48, with its lowest 56 atoms held, in a cell of 1.12 nm² by 25 Å, with a dipole correction. Its k-mesh is 2×2 shifted for structures and 3×3 shifted for energies, which are extrapolated from a Gaussian smearing of 0.2 eV. Each energy had a search for lower electronic states. rev-vdW-DF2's also tested for a magnet, and the other methods have spin only where it found one. Free molecules and solids were relaxed in rev-vdW-DF2 too, in cells and meshes of their own, and each method has one cutoff for them and the slab. Atoms count as bonded within 1.22 times the sum of their covalent radii plus 0.1 Å, and hollows of different stacking aren't told apart. Wavenumbers are with the slab held still, so by the reduced mass the stretch of a bond to one of its atoms is too low, by up to about half where that atom is much the lighter.", "search": "The learned potential PET-MAD relaxed 112 starts, which were made by docking it at random sites. It then tried 64 changes to the lowest. Another learned potential relaxed 144 more starts. DFT relaxed 5 of the proposed structures.", "known_errors": ["Against 9 binding energies of H, O and small molecules on Ru, Rh and Ir, derived from measurements, the mean absolute error was 0.33 eV (29% of the mean size) in rev-vdW-DF2, 0.49 (43%) in r²SCAN+rVV10, 0.33 (29%) in optB88-vdW and 0.29 (25%) in RPBE. In rev-vdW-DF2, all of them were too strong. RPBE's error is mostly that of NH₃ and two alkanes, which it binds too weakly or not at all. In rev-vdW-DF2, 7 differences between them of over 0.2 eV (0.61 on average) were 25% off, and 100% had the right sign. So rev-vdW-DF2 missed our pass mark (0.2 eV and 25%, with differences under 50% off and 85% right in sign). Trends between faces are barely tested. No measured case had a halogen, a precursor or a large ligand, or was on Mo or a compound.", "In all 26 whole reactions that were checked against tabulated enthalpies (of metal halides, carbonyls and RuO₄), all four methods put the way from the gaseous precursor to the film too far uphill, by a mean 1.6 to 1.9 eV a molecule (47% to 57% of the mean size). Their spread doesn't show this error, and how it's shared among the steps is unknown.", "A random 75 early fragments were searched again, about three times as hard and from another seed. In rev-vdW-DF2 that found a state over 0.1 eV lower (3% of a mean formation energy) in 6 of them, by at most 0.8 eV. The larger ones among them had had about 50 to 65 starts on PET-MAD, where later ones have 112."], "formation_energy_eV": {"reaction": "Ta(solid) + HBr(g) + NH3(g) → Ta(NH)Br* + 1.5 H2(g)", "rev-vdW-DF2": -3.34, "r²SCAN+rVV10": -3.58, "optB88-vdW": -3.58, "RPBE": -2.7, "range": "0.88 eV, 27% of their mean size (0.24 eV without RPBE)", "signs": "agree"}, "in_rev-vdW-DF2": {"bonded": "Ta to 1 N and 4 Ta; N to 2 Ta", "bonds_to_the_slab_Å": {"Ta1–N(s)": [2.06], "Ta1–Ta(s)": [2.78, 2.85, 3.23, 3.29], "N3–Ta(s)": [2.15, 2.3]}, "own_bonds_Å": {"Ta1–Br2": 2.47, "Ta1–N3": 2.02, "N3–H4": 1.03}, "bader_charge_e": -0.34, "bader_charges_e": {"Ta1": 1.29, "Br2": -0.56, "N3": -1.46, "H4": 0.38}, "work_function_eV": {"clean": 4.28, "with_it": 4.58}, "d_band_centre_of_the_bonded_atoms_when_clean_eV": 0.9, "largest_move_of_a_slab_atom_Å": 0.22, "wavenumbers_cm-1": "21 30 106 113 157 253 295 477 559 727 795 3332", "poses_and_their_eV_above_it_on_the_structures_mesh": [["Ta to 1 N and 4 Ta; N to 2 Ta", 0.0], ["Ta to 2 N and 4 Ta; N to 2 Ta", 0.16], ["Ta to 2 N and 4 Ta; N to 2 Ta", 0.28]], "structure_Å": "Ta1 0.00 0.00 1.28; Br2 0.56 -0.41 3.64; N3 -1.38 1.44 0.91; H4 -2.05 1.78 1.62; Ta(s) 0.92 0.33 -1.33; Ta(s) -2.51 0.30 -0.74; Ta(s) -0.48 -2.17 -0.50; Ta(s) -0.39 2.76 -0.47; N(s) 1.28 -1.17 0.17"}, "run_times": ["a search for a fragment's poses with the learned potential PET-MAD (100 atoms): 408 s on 16 vCPUs (AMD EPYC).", "relaxations with a learned potential, and not DFT (100 atoms): 20 s on one shared H100.", "rev-vdW-DF2 relaxation of a slab, 6 runs (96 to 100 atoms): 72 to 708 s each on 16 vCPUs (AMD EPYC, Intel Xeon).", "rev-vdW-DF2 single point on a slab, with a search for lower electronic states, 3 runs (96 to 100 atoms): 51 to 1,028 s each on 16 vCPUs (AMD EPYC, Intel Xeon).", "r²SCAN+rVV10 single point on a slab, with a search for lower electronic states, 2 runs (96 to 100 atoms): 225 to 514 s each on 16 vCPUs (AMD EPYC, Intel Xeon).", "optB88-vdW single point on a slab, with a search for lower electronic states, 2 runs (96 to 100 atoms): 78 to 103 s each on 16 vCPUs (AMD EPYC).", "RPBE single point on a slab, with a search for lower electronic states, 2 runs (96 to 100 atoms): 104 to 153 s each on 16 vCPUs (Intel Xeon).", "rev-vdW-DF2 force constants of an adsorbate by finite differences in the DFT code (100 atoms): 785 s on 16 vCPUs (Intel Xeon)."]}